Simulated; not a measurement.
{"formula": "RbI", "space_group": "Fm-3m", "property": "a first look at the phonon spectrum and its stability", "method": {"name": "harmonic phonons in a learned potential, starting from the crystal as relaxed in r²SCAN+rVV10", "program": "the learned potential PET-MAD", "settings": {"potential": "PET-MAD"}, "run_in": "PET-MAD", "by_quantity": ["standard entropy: PET-MAD, harmonic, on a structure that the potential relaxed and DFT didn't, at 298 K", "heat capacity: PET-MAD, harmonic, at constant volume, on a structure that the potential relaxed and DFT didn't, at 298 K", "highest phonon at Γ without LO–TO splitting: PET-MAD, harmonic, on a structure that the potential relaxed and DFT didn't"], "in_general": "The potential, and not DFT, relaxes the crystal. Force constants come from moving each atom in a supercell. A potential has no electric fields or spins, so the LO–TO splitting is missing. In PET-MAD, 14 of 217 non-magnetic crystals known at room temperature have imaginary modes, and nine in ten of the stable ones' entropies lie within 8% of measured ones (CRC Handbook; Robie and Hemingway, 1995). The potential gives the forces, and no DFT is run. Our own scripts relax the crystal, and find the force constants and frequencies at the calculated wavevectors. phonopy interpolates, and the scripts sum over its modes."}, "notes": ["Harmonic phonons in the learned potential PET-MAD, which learned r²SCAN, from moving each atom in a supercell at least 20 Å across. The potential itself relaxed the crystal, to 50.53 Å³ per atom, and every value here is for that structure, which DFT didn't relax. The potential has no electric fields, so a polar insulator's LO–TO splitting is missing, and the top of its spectrum may be too low.", "Dispersion: every mode's frequency in cm⁻¹ along three lines from Γ, in the reciprocal axes of the conventional cell, up to the wave that doubles the primitive cell. A point with * is interpolated."], "structure": {"cell": {"a": 7.303}, "sites": [["Rb", "4a", 0, 0, 0], ["I", "4b", 0.5, 0.5, 0.5]], "relaxed_in": "r²SCAN+rVV10", "starting_structure": "a measured one from the Crystallography Open Database"}, "values": {"has_no_imaginary_phonon_by_a_learned_potential": true, "lowest_optical_phonon_at_Γ_(negative_if_imaginary)_by_a_learned_potential_in_cm⁻¹": 76, "highest_phonon_at_Γ_without_the_LO_shift_by_a_learned_potential_in_cm⁻¹": 76, "lowest_phonon_among_the_waves_that_double_the_cell_(negative_if_imaginary)_by_a_learned_potential_in_cm⁻¹": 28, "most_imaginary_phonon_(negative_or_0_if_there_is_none)_by_a_learned_potential_in_cm⁻¹": 0, "top_of_the_phonon_spectrum_by_a_learned_potential_in_cm⁻¹": 97, "mean_phonon_frequency_by_a_learned_potential_in_cm⁻¹": 59, "ratio_of_the_lowest_phonon_gap's_upper_edge_to_its_lower_(1_if_there_is_no_gap)_by_a_learned_potential": 1, "zero-point_energy_by_a_learned_potential_in_meV_per_atom": 11.0, "vibrational_entropy_at_298_K_by_a_learned_potential_in_J/(K·mol_of_atoms)": 58.0, "harmonic_heat_capacity_at_298_K_by_a_learned_potential_in_J/(K·mol_of_atoms)": 24.8}, "notes_on_the_results": {"notes": ["Stability: no mode is imaginary at the wavevectors that were calculated, and the interpolation finds none between them, though it can miss a weak instability to a uniform strain.", "At Γ the optical modes are at 76 (×3) cm⁻¹. The whole spectrum's top is 97 cm⁻¹.", "On the zone's boundary, where a wave doubles the cell, the lowest mode at each point is 28 cm⁻¹ at X and 52 cm⁻¹ at L. The softest has 62% of its kinetic energy on I and 38% on Rb, and moves the atoms mostly across the wavevector.", "The spectrum has no gap wider than 6 cm⁻¹.", "The mean frequency is 59 cm⁻¹. By element it is 65 for Rb and 53 for I. At 298 K the root-mean-square displacement along one axis is 0.185 Å for Rb and 0.184 Å for I.", "The zero-point energy is 11.0 meV per atom, and the vibrational free energy, with it, is −102 meV per atom at 298 K, −313 at 600 K and −655 at 1000 K. At 298 K the entropy is 58.0 and the heat capacity at constant volume 24.8 J/(K·mol of atoms), which is 99% of 3R. These leave out anharmonicity, thermal expansion and any part of the electrons or spins.", "Along (ζ, 0, 0), ζ = 0: 0 (×3), 76 (×3); ζ = 1/4*: 12 (×2), 30, 77 (×2), 81; ζ = 1/2: 20 (×2), 56, 78 (×2), 79; ζ = 3/4*: 26 (×2), 57, 78 (×2), 78; ζ = 1: 28 (×2), 47, 79 (×2), 82.", "Along (ζ, ζ, 0), ζ = 0: as above; ζ = 1/4*: 18, 29, 35, 70, 79, 90; ζ = 1/2: 31, 52, 60, 61, 79, 79; ζ = 3/4*: 38, 41, 47, 74, 78, 81; ζ = 1: 28 (×2), 47, 79 (×2), 82.", "Along (ζ, ζ, ζ), ζ = 0: as above; ζ = 1/8*: 16 (×2), 21, 75 (×2), 85; ζ = 1/4: 31 (×2), 40, 71 (×2), 97; ζ = 3/8*: 45 (×2), 56, 66 (×2), 93; ζ = 1/2: 52 (×2), 61 (×2), 65, 86."]}, "run_times": {"this_calculation": ["The learned potential PET-MAD, relaxation, and finite-displacement phonons in a supercell (128 atoms, 12 displacements): 17 s on 4 vCPUs (AMD EPYC).", "phonopy, phonon spectrum and thermal properties from given force constants (2 atoms): 1 s on 4 vCPUs (AMD EPYC).", "phonopy, phonon dispersion from given force constants (2 atoms): 2 s on 4 vCPUs (AMD EPYC).", "Together these used 80 vCPU-seconds."]}}